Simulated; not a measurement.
{"formula": "CoRhMnSn", "space_group": "Fm-3m", "property": "random alloy", "of": {"alloy": "(Co1-xRhx)2MnSn", "x": 0.5}, "method": {"name": "r²SCAN on a special quasirandom cell of 64 atoms, at 0 K and without the entropy of mixing", "program": "The DFT code, and icet 4.0 for the arrangement", "known_error": "We have no test on such alloys, and in our tests on eight alloys of two metals, the mixing energy missed the measured or fitted one by 17 meV per atom on average, and by 48 in Cu–Au."}, "notes": ["Those differ slightly, which adds to the error of any difference between the runs, and can by itself fail a check.", "In our tests on metals, r²SCAN made strong magnets' moments 14% too large on average, and gave moments to many that have no magnetic order, which can also shift a mixing energy.", "Spin–orbit coupling is left out, though it is strong on Rh, and can change or remove the moments, and with them the order and any gap.", "The distances are means over each shared site's 8 nearest atoms.", "r²SCAN puts the magnetic metals Cr, Fe and Co too low in energy beside many of their compounds, so one that has been made can seem unstable, most of all where that element is among its competing phases. In our tests, the formation energies of CoSb, Co₂P, Zr₂Co, HfCo₂, FeGe, FeSi and Cr₃Si lay about 0.1 to 0.2 eV per atom above measured ones, but those of Pt's alloys with Cr or Fe (CrPt₃, FePt, FePt₃ and Fe₃Pt) lay about as far below. r²SCAN puts grey tin, the reference for Sn, about 0.1 eV per atom too far below white tin, the metal (against the real difference in Mehl et al., arXiv:2010.07168). So a metal's formation energy can be about 0.1 eV too high for each Sn atom, as our fit to measured intermetallics also finds, with a wide scatter. That changes its energy above the hull only where elemental Sn is a competing phase."], "values": {"mixing_energy_meV_per_atom": -3.9, "interaction_parameter_eV_per_shared_site": -0.031, "formation_energy_eV_per_atom": -0.368, "net_spin_moment_μB_per_atom": 1.29, "mean_sizes_of_spin_moments_in_atomic_spheres_μB": {"Co": 1.35, "Rh": 0.29, "Mn": 3.7}, "density_g_per_cm3": 9.69, "volume_Å3_per_atom": 14.37, "volume_above_vegards_law_percent": 1.2, "mean_nearest_neighbour_distances_Å": {"Co–Mn": 2.62, "Co–Sn": 2.63, "Rh–Mn": 2.68, "Rh–Sn": 2.67}}, "structure": {"cell": {"a": 6.126}, "sites": [[{"Co": 0.5, "Rh": 0.5}, "8c", 0.25, 0.25, 0.25], ["Mn", "4a", 0, 0, 0], ["Sn", "4b", 0.5, 0.5, 0.5]], "relaxed_in": "r²SCAN", "starting_structure": "one between the relaxed Co2MnSn and Rh2MnSn, both begun in the structure of Co2MnSn, which is a measured one from the Crystallography Open Database"}, "ground_state": {"method": "r²SCAN", "program": "dft", "energy_above_hull_meV_per_atom": 2}, "notes_on_the_results": {"notes": ["Among measured and predicted phases the hull is of MnCo2 (Cmmm), Rh2MnSn (Fm-3m), RhSn2 (Fm-3m) and Mn2Co (I4/mmm), and lies 6 meV per atom below the end members in this structure, from which the mixing energy is taken.", "The mixing energy takes the end members on their usual meshes, and would be −4.4 meV per atom with them on the cell's own k-points. In our tests on small cells of metals, the k-points left errors of up to 4 meV per atom in the mixing energy.", "The cell's spins were started in the ferromagnetic order that was found for Co2MnSn, but any on Rh as they lie in Rh2MnSn. No other start was tried, so a lower state may exist, and a real alloy's spins may be disordered. The mixing energy is taken from each end member's own lowest state, which for Rh2MnSn is ferromagnetic.", "The structure is the supercell's average, in Co2MnSn's symmetry, and the atoms lie up to 0.11 Å from its sites. A learned potential took the relaxation's first steps, and DFT finished it.", "The formation energy is relative to ferromagnetic fcc Co (lower in r²SCAN than its usual form), fcc Rh, antiferromagnetic δ-Mn (lower in r²SCAN than its usual form) and grey Sn.", "Another structure of this formula, one from the Materials Project in space group F-43m, lies 1 meV per atom above the crystal, which counts as a tie, and has nearly the same volume."]}, "run_times": {"this_property": ["r²SCAN single point, 17 runs (spin-polarised): from 4 s (4 atoms, 6×6×6 k-mesh) to 51 s (8 atoms, 864 k-points) on 4 vCPUs, summing to 4.3 min.", "r²SCAN single point, 3 runs (spin-polarised): from 10 s (16 atoms, 256 k-points, light settings) to 13 min (64 atoms, 5×5×5 k-mesh) on 16 vCPUs (AMD EPYC), summing to 13 min.", "r²SCAN relaxation, 5 runs (spin-polarised): from 6 s (4 atoms, 9×9×9 k-mesh, 4 steps) to 2.0 min (8 atoms, 392 k-points, 9 steps) on 4 vCPUs, summing to 3.1 min.", "r²SCAN relaxation, 5 runs (spin-polarised): from 7 s (8 atoms, 294 k-points, 2 steps) to 9.5 min (64 atoms, 48 k-points, 4 steps) on 16 vCPUs (AMD EPYC), summing to 10 min.", "r²SCAN single point, 3 runs (spin-polarised, light settings): from 7 s (4 atoms, 9×9×9 k-mesh) to 2.6 min (8 atoms, 512 k-points) on 4 vCPUs, summing to 3.2 min.", "r²SCAN single point with band energies, 2 runs (4 atoms, spin-polarised): 16 s (16×16×16 k-mesh, bands at 145 k-points) and 19 s (15×15×15 k-mesh, bands at 132 k-points) on 4 vCPUs.", "r²SCAN single point with density of states (4 atoms, 14×14×14 k-mesh, spin-polarised): 5 s on 16 vCPUs (AMD EPYC).", "r²SCAN+SOC single point with density of states (4 atoms, 14×14×14 k-mesh): 2.7 min on 4 vCPUs (AMD EPYC 9R45).", "The learned potential PET-OMat, first guess at the structure, which DFT may not use (4 atoms): 7 s on 4 vCPUs (AMD EPYC).", "The learned potential PET-OMat, relaxations of the shaken end members, with the choice of their supercell (64 atoms): 33 s on 4 vCPUs (AMD EPYC).", "icet and the learned potential PET-OMat, search for a special quasirandom structure, and its relaxation to start DFT from (64 atoms): 21 s on 4 vCPUs (AMD EPYC).", "Together these used 7.2 vCPU-hours.", "Of these, the runs added for a random alloy's supercell (methods run: r²SCAN, a learned potential) used 7.0 vCPU-hours.", "A calculation may also rest on runs that weren't added for it.", "Its runs, timed or not, include those on its pure end members."]}}